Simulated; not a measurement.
{"formula": "AgAuS3", "space_group": "P2_1/c", "property": "refractive index and optical absorption", "method": {"name": "r²SCAN by independent particles, moved to HSE06's gap, without excitons, local fields, phonons or spin–orbit coupling", "program": "dft", "known_error": "In our tests on 54 crystals with direct gaps over 1.2 eV, it missed the refractive index measured below the gap by 3% on average, while Abbe numbers were about a quarter too high, and absorption near the edge was often only half the measured."}, "notes": ["Local fields, which are strong in a molecule or a molecular ion, would lower the index most along its bonds, and can halve the birefringence. If p, d or f levels of Au form a band edge, spin–orbit coupling mixes them, which can brighten a weak or forbidden transition, though not one that parity forbids, and can shrink the spread between polarisations.", "The onsets share the error of HSE06's gap. In our tests on 80 compounds of Cu or Ag, HSE06 missed the measured gap by 0.35 eV on average, and was usually too narrow.", "The remaining notes are on the crystal's structure and ground state.", "r²SCAN puts Cu's and Ag's filled d levels too high, so such a compound's gap is typically 0.6 to 1.1 eV too narrow, and can close."], "caution": "Some of these results are doubtful; see the notes after them.", "values": {"refractive_index_at_long_wavelengths": 2.63, "electronic_permittivity": 6.91, "refractive_index_at_589_nm": 2.91, "refractive_index_at_589_nm_by_polarisation": {"at 22° from a": 2.68, "along b": 3.01, "at 19° from c": 3.01}, "birefringence_at_long_wavelengths": 0.234, "birefringence_at_589_nm": 0.328, "abbe_number": null, "onset_of_direct_absorption_at_1_per_μm_eV": 1.93, "onset_above_band_gap_eV": 0.25, "onset_of_direct_absorption_at_10_per_μm_eV": 2.82, "direct_absorption_at_589_nm_per_μm": 1.5, "efficiency_of_an_ideal_solar_cell_0.5_μm_thick_by_direct_absorption_percent": 20.7}, "structure": {"cell": {"a": 4.562, "b": 11.508, "c": 8.615, "beta": 93.28}, "sites": [["Ag", "4e", 0.2693, 0.1893, 0.4113], ["Au", "4e", 0.3365, 0.5883, 0.8085], ["S", "4e", 0.0098, 0.736, 0.8539], ["S", "4e", 0.2672, 0.6199, 0.4188], ["S", "4e", 0.339, 0.5635, 0.1915]], "relaxed_in": "r²SCAN", "starting_structure": "a calculated one from the Alexandria database"}, "ground_state": {"method": "r²SCAN", "program": "dft", "energy_above_hull_meV_per_atom": 96, "magnetic_order": "none"}, "notes_on_the_results": {"notes": ["Every transition is moved up by 0.68 eV, which makes the least direct gap 1.72 eV, as in HSE06. The band gap in HSE06 is 1.68 eV, and without phonons nothing is absorbed between the two.", "The transition across r²SCAN's least direct gap, at Γ, is weak: its Kane energy 2|p|²/m is 0.11 eV, as a mean over polarisations. The first transition at that point whose mean Kane energy is 1 eV or more lies 1.75 eV higher.", "Some polarisation reaches 1 per μm at 1.86 eV, and at 2.41 eV all of them do, a spread of 0.56 eV. The first polarisation lies at 27° from a and the last along a, 28° apart.", "Up to 9 eV, the mean ε₂, smoothed by 0.1 eV, has peaks of 7.7 at 5.1 eV and 7.9 at 6.1 eV.", "Light of 589 nm lies above the direct gap, so the index there is the real part of a complex one, which we haven't tested and which can change fast with the wavelength. The mean index rises by 0.2473 from 656 to 486 nm, for an Abbe number of 7.7, which doesn't count, since the crystal absorbs at or near those wavelengths.", "Sunlight (AM1.5G) offers 23.2 mA/cm² above the band gap of 1.68 eV, of which a film 500 nm thick on a mirror, with no reflection at its front, absorbs 16.5. With only the radiative loss of a perfect absorber with that gap, a film's efficiency would be 20.7%."]}, "run_times": {"this_property": ["HSE06 single point with band energies (20 atoms, 54 k-points, bands at 8 k-points): 39 s on 32 vCPUs (AMD EPYC).", "r²SCAN single point with independent-particle optics (20 atoms, 40 k-points, 20-point k-mesh for the optics, 197 bands, k·p interpolation between the k-points): 1.9 min on 4 vCPUs (AMD EPYC).", "r²SCAN single point with independent-particle optics (20 atoms, 40 k-points, 1 k-point for the optics, 29 empty bands): 37 s on 4 vCPUs (AMD EPYC).", "Together these used 31 vCPU-minutes."]}}